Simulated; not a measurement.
{"formula": "Fe3GaGe2", "space_group": "P6/mmm", "property": "plasma frequency and Fermi velocity", "method": {"name": "r²SCAN", "program": "The DFT code and BoltzTraP2 26.3.1", "known_error": "In our tests on 28 metals, its plasma frequencies missed the measured ones by 13% in the median and were mostly too high, most of all in the magnets Fe and FeSn, at 1.7 and 2.6 times the measured."}, "notes": ["BoltzTraP2 interpolated the bands from 280 irreducible k-points. The sums over the Fermi surface are at 300 K, without spin–orbit coupling. The plasma frequency is Drude's, unscreened. All electrons are taken to have one mean free path λ, which isn't calculated. Correlations that make electrons heavier are left out.", "These are the figures of the magnetic order that is given, and can change much with that order.", "The remaining notes are on the crystal's structure and ground state.", "r²SCAN puts the magnetic metals Cr, Fe and Co too low in energy beside many of their compounds, so one that has been made can seem unstable, most of all where that element is among its competing phases.", "r²SCAN can give a metal moments that are too large, or that the real one lacks, and can choose the wrong order."], "structure": {"cell": {"a": 4.986, "c": 4.05}, "sites": [["Fe", "3f", 0.5, 0, 0], ["Ga", "1a", 0, 0, 0], ["Ge", "2d", "1/3", "2/3", 0.5]], "relaxed_in": "r²SCAN", "starting_structure": "a calculated one, made by putting other elements into a structure from the Materials Project or the Crystallography Open Database and relaxing it with the learned potential PET-OMat"}, "values": {"plasma_frequency_eV": 2.55, "rms_fermi_velocity_1e5_m_per_s": 3.46, "resistivity_times_mean_free_path_1e-16_ohm_m2": 30.1, "lowest_plasma_frequency_eV": 2.25, "highest_plasma_frequency_eV": 3.07, "resistivity_times_mean_free_path_along_best_axis_1e-16_ohm_m2": 27.2, "resistivity_times_mean_free_path_along_worst_axis_1e-16_ohm_m2": 31.8}, "ground_state": {"method": "r²SCAN", "program": "dft", "energy_above_hull_meV_per_atom": 1, "magnetic_order": "antiferromagnetic"}, "notes_on_the_results": {"notes": ["The plasma frequency is 2.25 eV in the ab plane and 3.07 along c, with a root mean square of 2.55.", "The resistivity times λ is 31.8 × 10⁻¹⁶ Ω m² in the ab plane and 27.2 along c, with a harmonic mean of 30.1."]}, "run_times": {"this_property": ["r²SCAN single point with band energies, 5 runs (12 atoms, 600 k-points, spin-polarised): from 11 s (bands at 56 k-points) to 37 s (bands at 320 k-points) on 16 vCPUs (AMD EPYC), summing to 2.0 min.", "BoltzTraP2, band interpolation and Boltzmann transport, 3 runs (12 atoms, 12 bands): from 5 s (56 irreducible k-points) to 5 s (280 irreducible k-points) on 4 vCPUs (Intel Xeon), summing to 15 s.", "Together these used 34 vCPU-minutes."]}}